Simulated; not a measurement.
{"subject": "A step of wet etching: the Ge–Ge bond of GeH(OH)₂–GeH₃, attacked in water by H₂O₂, as an oxidant, with 3 further water molecules", "context": "The cluster is a free molecule that stands for one site of germanium, with no lattice to hold it. The etchant is met in peroxide baths. Clusters and etchants are crossed systematically, so this needn't be a workable etch, and one step's rate isn't a film's etch rate.", "cluster_smiles": "[OH][GeH:1]([OH])[GeH3:2]", "etchant_smiles": "[OH:3][OH:4]", "numbered_atoms": "1 is the centre, 2 leaves it, and 3 or an atom like it attacks, and parts from 4. Protons on N, O, S and halogens are free to move, so the names are of the starting forms.", "total_charge": 0, "method": {"search": "A learned potential (OrbMol-v2), with a correction for the solvent that we fitted to DFT, searched at random for the complexes, intermediates and saddles, with protons passing directly or by way of the other molecules. It kept only paths on which the named etchant breaks the named bond, though a water may bind the centre too, and which leave the cluster's other bonds whole. So an attack by another of the molecules, on another bond or on a capping group may be faster. Most of that search ran on a quicker network that we taught to copy the potential, which then refined the lowest. All structures are closed shells, so no path by way of radicals, or of the solid's own electrons and holes, was searched.", "structures_and_vibrations": "B3LYP-D4 in PySCF, in a C-PCM continuum of water with SMD's radii (but at least 2 Å for metals), then converged the lowest candidates, followed each saddle downhill to both its ends by relaxations in short steps, and gave the vibrations, by differences of its forces. Its basis is def2-SVP on H to F, and def2-TZVP on heavier atoms without the main groups' f functions, with diffuse functions on N, chalcogens and halogens. Every structure, vibration and energy here is from DFT or beyond. ", "energies": "Final energies are single points by PySCF, in the def2-TZVPD basis with density fitting, in SMD's continuum of water at 25 °C, with SMD18's radii for Br and I and at least 2 Å for each metal. Elements past Kr have def2's scalar-relativistic core potentials, and there is no other relativity, no spin–orbit coupling and no counterpoise correction. The second continuum is C-PCM, with 1.2 times the van der Waals radii (1.32 Å for H, and at least 2.4 Å for metals) and no surface tensions. The values in a vacuum are on the same structures. There most ions with two or more negative charges don't bind their last electrons, which only the basis holds in. CCSD(T) is a composite estimate of its basis limit in a vacuum, with ωB97M-V's solvation energy added: Hartree–Fock in quadruple zeta, MP2's correlation extrapolated from triple and quadruple zeta (both by PySCF), and Psi4's DLPNO-CCSD(T) less its local MP2 in triple zeta, with its normal cut-offs, but for a tight one on pairs and looser ones on triples. The bases are jun-cc-pV(n+d)Z for H, B to F and Al to Cl, cc-pwCVnZ for the d block, and aug-cc-pwCVnZ less its highest diffuse shell for the heavier p block, with core potentials from Cu on. The d block's outer cores and the heavier p block's d shells are correlated, and other cores are frozen. On 14 small reactions of ours, the local approximation was 0.014 eV (0.6% of their mean size) from canonical CCSD(T) on average, and at most 0.04 eV (3%), and bound every complex a little too weakly.", "charges_and_bond_orders": "Charges, Wiberg's bond orders (both in intrinsic atomic orbitals) and frontier levels are ωB97M-V's in SMD. Atoms are numbered by their lines in that point's own structure, and angles are in degrees.", "free_energies": "A free energy adds to each method's energy the zero-point and thermal terms of a rigid rotor and harmonic oscillator, with Grimme's free-rotor entropy for soft modes, at 1 mol/L. Each state is the lowest arrangement that was found for it, with no symmetry number or entropy of conformers, so values are for one bond. Changes of conformer and of hydrogen bonds, the moves of protons away from an intermediate's centre or within the reactants' and products' complexes, and a metal's uptake of water are all taken to be fast.", "barriers_and_rates": "The barrier is the largest rise in free energy along the path, from the separate reactants, their complex, or any intermediate that is reached before that rise's top. B3LYP-D4, with estimated thermal terms, judges which minima off the path are so reached. But where such a minimum seemed deep enough to raise the barrier, and its way in lay within about 30 kJ/mol of that top, ωB97M-V at 25 °C settles it for all methods. Every method's barrier is along the path that is lowest by ωB97M-V, which needn't be its own lowest. Rates are Eyring's, with no tunnelling or recrossing. The continuum is that of pure water at 25 °C at every temperature, which is a rough stand-in for a hot or concentrated bath, and its own entropy is counted in the energy. Bringing molecules together costs a gas's entropy here, so a barrier from the separate reactants probably grows too fast with temperature, by roughly 15 kJ/mol in 100 K, and these rates give no reliable activation energy."}, "known_errors": "These calculations missed their check against measurements, in every method. On 31 measured rates of molecules in water, ωB97M-V's barriers are 13 kJ/mol (17%) off on average, which is over a hundredfold in rate. It orders 49 of 53 clearly different pairs of molecules' rates rightly, but its differences are about as far off as the measured ones are large. Against 19 etch rates of Si, Ge and their compounds, each taken as one site's barrier, it's 27 kJ/mol (30%) off, and orders only 16 of 21 clear pairs rightly, so it doesn't predict selectivities. Its 22 activation energies are 30 kJ/mol (51%) too low on average. No molecule tested an oxidation, fluoride's attack on Si, or any bond of Si or Ge but Si–O, and nothing tested HfO₂, ZrO₂, a low-k film or any III–V compound but AlN. For bonds of Ge, ωB97M-V rightly makes SiGe slower than Si in TMAH, but with a barrier 40 kJ/mol (46%) too high. That of Ge in H₂O₂ is 57 (83%) too high, which wrongly makes it slower than Si there, though it really etches far faster. In our oxidations by peroxides, ωB97M-V is on average 14 kJ/mol (about 12% of the barrier) above CCSD(T) at 100 highest saddles whose O–O is over 1.7 Å, by up to 49, but on average level with it at 292 shorter ones. So a barrier with a long O–O is probably too high, and its choice between two mechanisms with unlike O–O lengths is unreliable. The products' complex is the lowest oxidised form that was found, which may lie further steps beyond the last saddle. In our own tests, three new searches in place of the one, with an earlier and less thorough way of following them up, moved 102 barriers by 4 kJ/mol (6%) on average, 13 of them by over 10, and by at most 26. Converging and vibrating the structures again in a triple-zeta basis on every atom moved 21 smaller cases' barriers by 1.2 kJ/mol (1.4%) on average, and by at most 4. The forces leave out the grid's response. Adding it, on a finer grid, moved 34 structures' free energies by 0.3 kJ/mol on average (0.4% of a typical barrier), and by at most 3.", "separate_reactants": {"about": "The zero of every level is the cluster alone at 1 mol/L, and the etchant together with its waters at 1 mol/L, each in the continuum.", "cluster": {"centre": "Ge2", "centre's_charge": 1.05, "centre's_neighbours": [{"atoms": "Ge2–Ge4", "group": "GeH₃, which leaves", "length_ang": 2.439, "bond_order": 0.94, "charge": 0.25}, {"atoms": "Ge2–O1", "group": "OH", "length_ang": 1.823, "bond_order": 0.74, "charge": -0.89, "hydrogen_bonds_accepted": 0, "angle_from_the_leaving_atom": 111}, {"atoms": "Ge2–O3", "group": "OH", "length_ang": 1.823, "bond_order": 0.74, "charge": -0.89, "hydrogen_bonds_accepted": 0, "angle_from_the_leaving_atom": 111}, {"atoms": "Ge2–H6", "group": "H", "length_ang": 1.534, "bond_order": 0.93, "charge": -0.1, "angle_from_the_leaving_atom": 121}], "highest_filled_eV": -9.793, "lowest_empty_eV": 1.009}, "etchant_with_its_waters": {"molecules": "H₂O₂ + 3 H₂O", "highest_filled_eV": -10.452}}, "mechanism": "oxidation in several steps", "lowest_path_found": [{"point": "the reactants' complex", "molecules": "Ge₂H₆O₂ + H₂O₂ + 3 H₂O", "free_energy_at_25_C_kJ_per_mol": {"ωB97M-V": 20.1, "PBE0-D3(BJ)": 15.4, "r²SCAN-D4": 12.8, "LC-ωPBE-D3(BJ)": 21.9, "ωB97M-V in C-PCM": 17.2}, "energy_without_thermal_terms_by_ωB97M-V_kJ_per_mol": -44.7, "centre": "Ge2", "centre's_charge": 1.02, "centre's_neighbours": [{"atoms": "Ge2–Ge4", "group": "GeH₃, which leaves", "length_ang": 2.435, "bond_order": 0.95, "charge": 0.28}, {"atoms": "Ge2–O1", "group": "OH", "length_ang": 1.83, "bond_order": 0.72, "charge": -0.86, "hydrogen_bonds_accepted": 1, "angle_from_the_leaving_atom": 107}, {"atoms": "Ge2–O3", "group": "OH", "length_ang": 1.824, "bond_order": 0.74, "charge": -0.85, "hydrogen_bonds_accepted": 1, "angle_from_the_leaving_atom": 113}, {"atoms": "Ge2–H11", "group": "H", "length_ang": 1.538, "bond_order": 0.92, "charge": -0.09, "angle_from_the_leaving_atom": 121}]}, {"point": "saddle 1", "what": "Between the two ends of its descents, Ge2–O6 forms, H20 moves from O6 to O8 and H23 moves from O8 to O9.", "unstable_mode_per_cm": "723i", "that_mode_mostly_changes": ["O9–H23", "O8–H23"], "free_energy_at_25_C_kJ_per_mol": {"ωB97M-V": 85.8, "PBE0-D3(BJ)": 77.7, "r²SCAN-D4": 61.7, "LC-ωPBE-D3(BJ)": 87.6, "ωB97M-V in C-PCM": 82.8}, "energy_without_thermal_terms_by_ωB97M-V_kJ_per_mol": 27.1, "note": "By ωB97M-V, with the thermal terms, it lies under a neighbouring minimum, and so is no barrier from that side.", "centre": "Ge2", "centre's_charge": 1.01, "centre's_neighbours": [{"atoms": "Ge2–Ge4", "group": "GeH₃, which leaves", "length_ang": 2.433, "bond_order": 0.94, "charge": 0.26}, {"atoms": "Ge2–O1", "group": "OH", "length_ang": 1.906, "bond_order": 0.59, "charge": -0.89, "hydrogen_bonds_accepted": 1, "angle_from_the_leaving_atom": 104}, {"atoms": "Ge2–O3", "group": "OH", "length_ang": 1.859, "bond_order": 0.66, "charge": -0.85, "hydrogen_bonds_accepted": 1, "angle_from_the_leaving_atom": 112}, {"atoms": "Ge2–O6", "group": "O(O)", "length_ang": 2.187, "bond_order": 0.33, "charge": -0.53, "hydrogen_bonds_accepted": 1, "angle_from_the_leaving_atom": 92}, {"atoms": "Ge2–H11", "group": "H", "length_ang": 1.541, "bond_order": 0.88, "charge": -0.12, "angle_from_the_leaving_atom": 125}], "other_changing_bonds": [{"atoms": "O6–H20", "length_ang": 1.468, "bond_order": 0.23}, {"atoms": "O8–H20", "length_ang": 1.057, "bond_order": 0.61}, {"atoms": "O8–H23", "length_ang": 1.196, "bond_order": 0.44}, {"atoms": "O9–H23", "length_ang": 1.23, "bond_order": 0.41}]}, {"point": "intermediate 1", "what": "an adduct", "molecules": "Ge₂H₇O₄⁻ + H₃O⁺ + 2 H₂O", "free_energy_at_25_C_kJ_per_mol": {"ωB97M-V": 88.4, "PBE0-D3(BJ)": 82.4, "r²SCAN-D4": 66.6, "LC-ωPBE-D3(BJ)": 92.8, "ωB97M-V in C-PCM": 87.4}, "energy_without_thermal_terms_by_ωB97M-V_kJ_per_mol": 21.1, "centre": "Ge2", "centre's_charge": 1.02, "centre's_neighbours": [{"atoms": "Ge2–Ge4", "group": "GeH₃, which leaves", "length_ang": 2.459, "bond_order": 0.91, "charge": 0.22}, {"atoms": "Ge2–O1", "group": "OH", "length_ang": 1.931, "bond_order": 0.56, "charge": -0.89, "hydrogen_bonds_accepted": 1, "angle_from_the_leaving_atom": 90}, {"atoms": "Ge2–O3", "group": "OH", "length_ang": 1.89, "bond_order": 0.62, "charge": -0.81, "hydrogen_bonds_accepted": 1, "angle_from_the_leaving_atom": 131}, {"atoms": "Ge2–O6", "group": "O(O)", "length_ang": 2.067, "bond_order": 0.42, "charge": -0.54, "hydrogen_bonds_accepted": 1, "angle_from_the_leaving_atom": 84}, {"atoms": "Ge2–H11", "group": "H", "length_ang": 1.542, "bond_order": 0.9, "charge": -0.12, "angle_from_the_leaving_atom": 122}]}, {"point": "saddle 2", "what": "Between the two ends of its descents, Ge4–O6 forms, Ge2–Ge4 breaks and O5–O6 breaks.", "unstable_mode_per_cm": "450i", "that_mode_mostly_changes": ["O5–O6", "Ge4–O6", "Ge2–O6"], "free_energy_at_25_C_kJ_per_mol": {"ωB97M-V": 139.6, "PBE0-D3(BJ)": 126.5, "r²SCAN-D4": 91.5, "LC-ωPBE-D3(BJ)": 162.3, "ωB97M-V in C-PCM": 130.5}, "energy_without_thermal_terms_by_ωB97M-V_kJ_per_mol": 80.0, "centre": "Ge2", "centre's_charge": 1.12, "centre's_neighbours": [{"atoms": "Ge2–Ge4", "group": "GeH₃, which leaves", "length_ang": 2.525, "bond_order": 0.76, "charge": 0.25}, {"atoms": "Ge2–O1", "group": "OH", "length_ang": 1.846, "bond_order": 0.67, "charge": -0.84, "hydrogen_bonds_accepted": 1, "angle_from_the_leaving_atom": 118}, {"atoms": "Ge2–O3", "group": "OH", "length_ang": 1.844, "bond_order": 0.68, "charge": -0.85, "hydrogen_bonds_accepted": 1, "angle_from_the_leaving_atom": 128}, {"atoms": "Ge2–O6", "group": "O(O)", "length_ang": 2.002, "bond_order": 0.44, "charge": -0.51, "hydrogen_bonds_accepted": 1, "angle_from_the_leaving_atom": 71}, {"atoms": "Ge2–H11", "group": "H", "length_ang": 1.577, "bond_order": 0.81, "charge": -0.18, "angle_from_the_leaving_atom": 97}], "other_changing_bonds": [{"atoms": "Ge4–O6", "length_ang": 2.66, "bond_order": 0.15}, {"atoms": "O5–O6", "length_ang": 1.624, "bond_order": 0.78}]}, {"point": "the products' complex", "molecules": "Ge₂H₆O₃ + 4 H₂O", "free_energy_at_25_C_kJ_per_mol": {"ωB97M-V": -359.5, "PBE0-D3(BJ)": -348.4, "r²SCAN-D4": -359.9, "LC-ωPBE-D3(BJ)": -356.6, "ωB97M-V in C-PCM": -363.4}, "energy_without_thermal_terms_by_ωB97M-V_kJ_per_mol": -422.0, "centre": "Ge2", "centre's_charge": 1.47, "centre's_neighbours": [{"atoms": "Ge2–Ge4", "group": "GeH₃(O), which leaves", "length_ang": 3.25, "bond_order": 0, "charge": 0.82}, {"atoms": "Ge2–O1", "group": "OH", "length_ang": 1.788, "bond_order": 0.78, "charge": -0.9, "hydrogen_bonds_accepted": 0}, {"atoms": "Ge2–O3", "group": "OH", "length_ang": 1.781, "bond_order": 0.8, "charge": -0.9, "hydrogen_bonds_accepted": 0}, {"atoms": "Ge2–O6", "group": "O(Ge)", "length_ang": 1.794, "bond_order": 0.73, "charge": -0.93, "hydrogen_bonds_accepted": 1}, {"atoms": "Ge2–H11", "group": "H", "length_ang": 1.523, "bond_order": 0.9, "charge": -0.1}], "imaginary_modes_counted_as_real_per_cm": ["8i"]}], "barrier": {"at_25_C_kJ_per_mol": {"ωB97M-V": 139.6, "PBE0-D3(BJ)": 126.5, "r²SCAN-D4": 91.5, "LC-ωPBE-D3(BJ)": 162.3, "ωB97M-V in C-PCM": 130.5}, "range_over_the_methods_kJ_per_mol": 70.8, "that_range_as_percent_of_ωB97M-V's_barrier": 51, "by_ωB97M-V_it_runs": "from the separate reactants to saddle 2", "its_parts_by_ωB97M-V_kJ_per_mol": {"energy_in_a_vacuum": -12.1, "the_continuum": 92.0, "zero_point_energy": 2.5, "thermal_enthalpy": -3.5, "minus_T_times_entropy": 60.5}, "the_same_rise_by_the_structures'_B3LYP-D4_kJ_per_mol": 124.9}, "rates": [{"celsius": 25, "barrier_by_ωB97M-V_kJ_per_mol": 139.6, "log10_of_the_rate_per_second_with_1_mol_per_L_of_etchant": {"ωB97M-V": -11.7, "PBE0-D3(BJ)": -9.4, "r²SCAN-D4": -3.2, "LC-ωPBE-D3(BJ)": -15.6, "ωB97M-V in C-PCM": -10.1}, "log10_of_the_dilute_rate_constant_from_the_separate_reactants_by_ωB97M-V_L_per_mol_s": -11.7}, {"celsius": 80, "barrier_by_ωB97M-V_kJ_per_mol": 151.1, "log10_of_the_rate_per_second_with_1_mol_per_L_of_etchant": {"ωB97M-V": -9.5, "PBE0-D3(BJ)": -7.6, "r²SCAN-D4": -2.4, "LC-ωPBE-D3(BJ)": -12.8, "ωB97M-V in C-PCM": -8.1}}], "net_reaction": {"about": "That bond's reaction with the neutral reagent, between separate molecules in the continuum with no explicit water, each at 1 mol/L but for water, which is pure. The path's own products may differ from these, as by taking up water. Against eight measured equilibria, ωB97M-V's net reactions are 28 kJ/mol (109%) too favourable for the four in which HF replaces a borate's OH, and 6 (47%) off on average for the rest.", "smiles": "OO + [OH][GeH]([OH])[GeH3] >> O + [OH][GeH]([OH])[O][GeH3]", "free_energy_at_25_C_kJ_per_mol": {"ωB97M-V": -373.8, "PBE0-D3(BJ)": -357.1, "r²SCAN-D4": -367.5, "LC-ωPBE-D3(BJ)": -372.7, "CCSD(T)": -381.3, "ωB97M-V in C-PCM": -374.1}, "energy_without_thermal_terms_by_ωB97M-V_kJ_per_mol": -387.8}, "other_saddles_or_held_points": {"about": "These are the structures' own B3LYP-D4 energies, with no thermal terms, above the reactants' complex. None is on the paths above.", "list": [{"between": ["the reactants' complex", "an adduct"], "is_a_saddle": true, "energy_kJ_per_mol": 84.3, "changing_bonds_ang": ["O–H 1.48", "Ge–O 2.09", "O–H 1.49", "O–H 1.04", "O–H 1.26", "O–H 1.04", "O–H 1.17"]}, {"between": ["the products' complex", "a side reaction's product"], "is_a_saddle": true, "energy_kJ_per_mol": 111.4, "changing_bonds_ang": ["O–Ge 2.02", "Ge–Ge 2.58", "Ge–O 2.51", "O–O 1.71"]}, {"between": ["the reactants' complex", "the products' complex"], "is_a_saddle": true, "energy_kJ_per_mol": 136.3, "changing_bonds_ang": ["Ge–Ge 2.62", "Ge–O 2.19", "Ge–O 2.46", "O–O 1.76", "O–H 1.03"]}]}, "starts_in_the_search": 8255, "series": ["Ge–GeH₃, with H or OH on the centre, in which what changes is the number of OH groups on the centre", "GeH(OH)₂–GeH₃ with each etchant"], "structures_ang": {"the separate cluster": ["O -1.047 -1.792 -0.688", "Ge -0.960 -0.060 -0.128", "O -1.459 -0.061 1.626", "Ge 1.295 0.834 -0.391", "H -0.234 -2.281 -0.481", "H -2.161 0.590 -0.828", "H -0.713 -0.266 2.212", "H 1.329 2.286 0.114", "H 2.259 -0.032 0.440", "H 1.692 0.783 -1.876"], "the reactants' complex": ["O 0.624 -1.136 -1.156", "Ge -0.869 -0.255 -1.742", "O -0.686 1.411 -1.021", "Ge -2.785 -1.459 -0.844", "O 2.598 0.896 -1.061", "O 1.902 2.155 -1.181", "O 2.825 0.573 1.586", "O 0.595 -1.023 1.564", "O -1.183 1.075 1.658", "H 1.402 -0.539 -1.253", "H -0.719 -0.003 -3.252", "H -0.906 1.384 -0.054", "H -2.448 -1.919 0.583", "H -3.084 -2.676 -1.736", "H -3.997 -0.513 -0.824", "H 2.739 0.818 -0.073", "H 0.518 -1.881 2.008", "H 2.038 -0.011 1.713", "H 2.622 1.384 2.078", "H 0.589 -1.208 0.588", "H 0.939 1.893 -1.114", "H -0.623 0.267 1.737", "H -2.091 0.767 1.796"], "saddle 1": ["O 2.075 -0.883 0.589", "Ge 0.818 0.444 0.047", "O -0.395 -0.116 1.339", "Ge 1.887 2.546 0.647", "O -1.777 2.052 0.213", "O -0.914 1.472 -0.805", "O 0.923 -3.179 -0.292", "O -2.185 -0.535 -1.649", "O -1.515 -2.120 0.054", "H 2.282 -0.838 1.535", "H 0.770 -0.150 -1.374", "H -1.100 0.559 1.375", "H 0.826 3.650 0.827", "H 2.865 2.976 -0.464", "H 2.673 2.385 1.964", "H -1.325 2.889 0.424", "H 1.421 -2.385 0.046", "H 1.248 -3.318 -1.194", "H -0.679 -2.605 -0.208", "H -1.707 0.349 -1.320", "H -3.143 -0.385 -1.604", "H -1.166 -1.433 0.703", "H -1.882 -1.374 -0.853"], "intermediate 1": ["O 2.111 -0.289 1.097", "Ge 0.868 1.036 0.445", "O -0.341 0.453 1.776", "Ge 1.237 0.247 -1.853", "O -1.635 2.603 0.651", "O -0.781 1.988 -0.361", "O 0.981 -2.663 0.523", "O -2.285 -0.159 -1.096", "O -1.354 -1.616 0.838", "H 2.222 -0.234 2.060", "H 1.514 2.331 0.979", "H -1.051 1.125 1.810", "H 2.756 0.246 -2.129", "H 0.556 1.147 -2.903", "H 0.717 -1.191 -2.040", "H -1.203 3.461 0.809", "H 1.214 -2.864 -0.396", "H 1.476 -1.817 0.737", "H -0.498 -2.129 0.609", "H -1.771 0.670 -0.882", "H -2.032 -0.389 -2.003", "H -0.971 -0.759 1.340", "H -1.730 -1.196 -0.012"], "saddle 2": ["O -0.371 0.683 -2.329", "Ge 0.382 1.219 -0.732", "O -0.956 1.589 0.481", "Ge 2.760 0.527 -0.238", "O -0.867 -1.679 0.126", "O 0.392 -0.674 -0.081", "O -2.135 -1.249 -2.035", "O 0.868 -0.728 2.726", "O -1.856 -0.346 2.066", "H -0.566 1.449 -2.891", "H 0.700 2.713 -1.125", "H -1.198 2.528 0.460", "H 3.182 1.434 0.939", "H 3.477 1.022 -1.517", "H 3.209 -0.913 0.051", "H -1.418 -1.556 -0.743", "H 1.162 -1.615 2.982", "H -2.001 -1.952 -2.690", "H -1.369 -1.209 0.898", "H -1.526 -0.503 -2.302", "H 0.833 -0.749 1.743", "H -1.068 -0.485 2.633", "H -1.634 0.493 1.579"], "the products' complex": ["O -1.917 0.802 -0.182", "Ge -0.721 1.741 0.759", "O 0.573 2.384 -0.282", "Ge -0.662 -0.194 3.370", "O 1.488 -1.213 0.380", "O 0.079 0.624 1.911", "O -0.869 -1.653 -0.895", "O 1.914 0.504 -1.771", "O 0.020 -0.699 -3.313", "H -1.586 -0.096 -0.431", "H -1.428 2.908 1.436", "H 1.052 1.702 -0.817", "H 0.545 -0.567 4.238", "H -1.594 0.825 4.042", "H -1.423 -1.427 2.857", "H 1.821 -0.653 -0.355", "H 1.082 -0.565 1.001", "H -1.308 -2.490 -0.684", "H -0.014 -1.643 -0.388", "H 1.287 0.120 -2.437", "H 2.706 0.771 -2.261", "H -0.408 -1.111 -2.525", "H -0.634 -0.071 -3.655"]}, "run_times": ["search by a learned potential (OrbMol-v2) plus a model of solvation, 5 runs (11 to 23 atoms): 72 to 1,598 s each on 16 vCPUs (AMD EPYC).", "convergence of saddles, with the descents to their ends, by B3LYP-D4 in C-PCM water, in PySCF, 5 runs (23 atoms): 505 to 975 s each on 8 vCPUs (AMD EPYC).", "relaxation of the lowest candidates by B3LYP-D4 in C-PCM water, in PySCF, 7 runs (23 atoms): 40 to 382 s each on 8 vCPUs (AMD EPYC, Intel Xeon).", "vibrations by B3LYP-D4 in C-PCM water, in PySCF, 5 runs (23 atoms): 571 to 1,103 s each on 16 vCPUs (AMD EPYC, Intel Xeon).", "def2-TZVPD single points in PySCF, in four functionals in SMD water, and in ωB97M-V also in C-PCM and a vacuum, 13 runs (3 to 23 atoms): 18 to 957 s each on 4 vCPUs (AMD EPYC, Intel Xeon).", "search by a learned potential (OrbMol-v2) plus a model of solvation, 3 runs (3 to 10 atoms): 10 to 240 s each on 4 vCPUs (AMD EPYC).", "relaxation of the lowest candidates by B3LYP-D4 in C-PCM water, in PySCF, 5 runs (3 to 13 atoms): 17 to 349 s each on 4 vCPUs (AMD EPYC, Intel Xeon).", "vibrations by B3LYP-D4 in C-PCM water, in PySCF, 5 runs (3 to 13 atoms): 7 to 213 s each on 4 vCPUs (AMD EPYC, Intel Xeon)."]}